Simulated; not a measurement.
{"property": "binding of a point defect to a dislocation", "host": "GaN", "host_structure": "wurtzite", "dislocation": "threading mixed (a+c) dislocation", "burgers_vector": "1/3⟨11-23⟩, 6.08 Å long", "line": "[0001]", "glide_plane": "{1-100}", "form": "a bonding from a further search, split or spread over 8 Å", "defect": "F in place of N", "series": ["Substitutes for N, and its vacancy, at the threading mixed (a+c) dislocation in GaN, by defect", "F in place of N at the dislocations of GaN, by dislocation"], "definition": "The defect's energy in the perfect crystal less that at its best place found at the core, each over the same cell without it, so that a positive value means attraction. The defect is defined by the atoms added and removed, and may take any shape. The main value has the Fermi level at the middle of each method's own gap, and on each side the charge that HSE06 makes stable there, among those found. The cores' own bands keep their filling.", "cell": "A periodic cell of 672 atoms, 10.4 Å long along the line, has two straight dislocations of opposite sign. Each lies 17 Å from the nearest other, and the cell was strained to cancel its mean stress, except along the line. One dislocation takes the defect.", "method": "Plane-wave PAW DFT in our DFT code, at 0 K, with no vibrations or spin–orbit coupling. Every run has a cutoff of 330 eV (the middle of its fade, and below the program's default for many elements) and Gaussian smearing of 0.01 eV. r²SCAN relaxed the structures, at its own lattice. The values in HSE06 and a dielectric-dependent r²SCAN hybrid (18.4% exact exchange, which is 1/ε∞ in r²SCAN) are single points on those. Each supercell's energy follows our DFT code's search for lower electronic states, magnetic ones included. The reference is a perfect supercell of 672 atoms with the same length along the line. Forces are under 0.02 eV/Å, at the k-point (¼, ¼, ¼). Charged cells have Kumagai and Oba's correction, with r²SCAN's static permittivity (a mean of 9.9), and the two cells are aligned by the potential at the atoms farthest from the cores. A charge counts only where our own test finds its carriers bound to the defect, and not spread through the cell or along a core. A carrier that only a hybrid's own relaxation would trap is missed.", "search": "At the core the learned potential PET-MAD made 64 relaxations, from unlike sites and from random leaps. At each charge of the main search another learned potential relaxed 44 starts. DFT relaxed 25 structures: the lowest of those and some sites picked for their strain or bonding, and at other charges its own lowest and some with a bond opened. The perfect crystal was searched likewise, with 8 in DFT.", "known_errors": "This kind of calculation missed its small check against measurements. In Si, r²SCAN binds neutral O 44% and neutral B 90% more strongly than measured, and neutral Au 53% more weakly, though measurements average over sites. A weaker check of sites, mostly against images of nitride alloys, passed with 9 of 10: in eight cases in GaN, AlN and diamond (four from one experiment) r²SCAN puts the solute on the observed side of the core, as its size alone would, and in GaN it picks the dislocation that gathers more Al, but not the one that gathers more Mg. Binding energies in other hosts, and the charge levels, are unchecked. In 15 repeats, a cell with 1.8 times the atoms changed r²SCAN's binding by 0.025 eV (3%) on average, and by up to 0.08 eV (20%) for a charged dopant in GaAs. In 5, a longer line changed it by 0.016 eV (1%) on average. In 29 random cases, two searches from different seeds, one twice as wide and neither with exchanges of atoms, gave main values within 0.05 eV in 25. For a vacancy and an interstitial in SiC they differed by 0.6 and 0.7 eV (19 and 66%). In 6 cases the energy at some charge differed by over 0.1 eV, so the other charges and the levels are less sure. On 67 bindings in 14 semiconductors, r²SCAN in VASP differed by 0.024 eV (2%) on average, and at most by 0.18 eV (43%), for Cu in InP. That leaves out five in which VASP ended in another spin state, and those in which it gave no value. In 58 tests of r²SCAN, PBEsol and RPBE on small cells, these settings gave forces within 0.5% of those at 600 eV with the default cores.", "charge": {"at_the_core": 2, "in_the_perfect_crystal": 2}, "binding_energy_eV": {"r²SCAN": 2.57, "HSE06": 2.62, "dielectric-dependent r²SCAN hybrid": 2.76}, "by_charge": {"+2": {"r²SCAN at the core": "3 Ga at 1.94–2.12 Å, 0.0 μB", "r²SCAN in the perfect crystal": "4 Ga at 2.21–2.25 Å, 0.0 μB", "binding_eV": {"r²SCAN": 2.57, "HSE06": 2.62}}, "+1": {"r²SCAN at the core": "2 Ga at 1.93–1.97 Å, 1.0 μB", "r²SCAN in the perfect crystal": "3 Ga at 2.04–2.06 Å, 1.0 μB", "binding_eV": {"r²SCAN": 3.5}}, "0": {"r²SCAN at the core": "2 Ga at 1.93–1.95 Å, 0.0 μB", "r²SCAN in the perfect crystal": "3 Ga at 1.93–2.27 Å, 0.0 μB", "binding_eV": {"r²SCAN": 4.21, "HSE06": 4.39}}, "−1": {"r²SCAN at the core": "2 Ga at 1.93 Å, 1.0 μB", "r²SCAN in the perfect crystal": "not calculated"}, "−2": {"r²SCAN at the core": "2 Ga at 1.92–1.94 Å, 0.0 μB", "r²SCAN in the perfect crystal": "leaves electrons in a band"}}, "charge_levels": {"about": "Transitions between the charges that count, in eV above the perfect crystal's valence edge, so with no shallow, hydrogen-like ones. HSE06 has only the charges that r²SCAN makes stable in or near its gap, at the core or in the crystal. The core's are given only within the window in which the clean core stays neutral, as judged by the clean array's bands and by opening or forming a bond to trap two carriers, with like trials of one.", "r²SCAN": {"crystal's_gap": 2.37, "in_the_perfect_crystal": {"+2/0": 2.1}, "at_the_core": {"+2/0": 1.28}}, "HSE06": {"crystal's_gap": 3.21, "in_the_perfect_crystal": {"+2/0": 2.68}, "at_the_core": {"+2/0": 1.79, "0/−2": 2.69}}}, "by_place": {"about": "r²SCAN's binding at each unlike place that it relaxed, with the charge 0 there and in the perfect crystal. It leaves out 1 where the defect didn't hold that charge or the other dislocation changed, which may be lower.", "columns": ["x from the core's middle (Å)", "y", "the clean site's volume (% over the crystal's)", "nearest atoms", "binding (eV)"], "rows": [[-1.8, -3.0, 12.2, "2 Ga at 1.93–1.95 Å", 4.21], [1.2, -4.1, 15.9, "2 Ga at 1.95–2.03 Å", 4.13], [2.8, -2.7, 6.4, "2 Ga at 1.93 Å", 3.77], [-2.0, -2.9, 12.2, "3 Ga at 2.00–2.06 Å", 3.67], [-0.3, -3.9, 15.9, "2 Ga at 1.91–1.95 Å", 3.08], [-2.0, -2.9, 12.2, "2 Ga at 1.95 Å"], [0.2, 4.6, 3.2, "3 Ga at 1.96–2.15 Å", 2.82], [-0.5, -0.4, -0.2, "3 Ga at 1.93–2.26 Å", 2.78], [-1.9, 5.6, -7.5, "3 Ga at 1.89–2.34 Å", 2.55]]}, "structures_in_r²SCAN": {"about": "Of the main states. Atoms are given in Å from the guest, with z along the line, and at the core y normal to {1-100}. The crystal's nearest neighbours are 1.95 Å apart. A Löwdin charge depends on its basis, and suits only a comparison of the two places.", "clean_core": {"period_ang": 5.18, "in_5.18_ang_of_line": {"rings_of_3_4_5_or_7_atoms": {"4": 2}, "atoms_without_their_four_usual_neighbours": {"Ga bonded to 3 N": 2, "N bonded to 3 Ga": 2}}, "shortest_and_longest_bonds_ang": {"Ga–N": [1.84, 2.31]}, "least_and_greatest_bond_angle_deg": [81, 143]}, "at_the_core": {"ang_from_the_core's_middle": 3.6, "side": "away from the extra half-plane (stretched)", "clean_site's_Voronoi_volume_percent_over_the_crystal's": 12.2, "clean_site's_neighbours": {"Ga": 3}, "electron's_potential_energy_at_the_clean_site_over_the_far_atoms'_eV": 0.29, "nearest_atoms": "3 Ga at 1.94–2.12 Å", "ang_off_its_site": 0.45, "host_atoms_that_moved_over_0.3_bonds": 2, "Lowdin_charge_e": -0.41, "moment_added_to_the_cell_muB": 0.0, "charge_correction_eV": 0.17, "atoms": ["F 0.00 0.00 0.00", "Ga -1.44 -1.03 0.79", "Ga 0.43 0.27 -2.03", "Ga -0.12 2.10 0.25", "N 1.33 2.25 -0.87", "N -0.12 1.80 2.14", "N -1.13 -0.90 -2.46", "N -2.91 -0.09 -0.08", "N 2.17 -0.78 -1.78", "N -1.03 -2.83 0.28", "N -1.19 -0.98 2.69", "N -1.75 2.77 -0.49", "Ga 0.40 -0.03 3.34", "Ga 2.75 -1.13 1.64", "Ga -1.05 -2.76 -1.69"]}, "in_the_perfect_crystal": {"nearest_atoms": "4 Ga at 2.21–2.25 Å", "ang_off_its_site": 0.02, "host_atoms_that_moved_over_0.3_bonds": 0, "Lowdin_charge_e": -0.41, "moment_added_to_the_cell_muB": 0.0, "charge_correction_eV": 0.23, "atoms": ["F 0.00 0.00 0.00", "Ga 1.81 1.05 0.72", "Ga -1.81 1.05 0.72", "Ga 0.00 -2.09 0.72", "Ga 0.00 0.00 -2.25", "N 1.59 0.92 2.59", "N -1.59 0.92 2.59", "N 0.00 -1.84 2.59", "N -1.59 2.76 -0.01", "N 1.59 2.76 -0.01", "N 3.19 -0.01 -0.01", "N -3.19 -0.01 -0.01", "N 1.60 -2.76 -0.01", "N 1.60 0.92 -2.60", "N -1.60 0.92 -2.60", "N -1.60 -2.76 -0.01", "N 0.00 -1.85 -2.60", "Ga 0.00 0.00 3.22"]}}, "run_times": ["r²SCAN relaxation of the host alone in the dipole's cell, with a search for lower electronic states, in our DFT code (672 atoms): 1,044 s on 32 vCPUs (AMD EPYC).", "a search of a defect's sites and shapes, with the learned potential PET-MAD, 2 runs (672 atoms): 236 to 352 s each on 16 vCPUs (AMD EPYC).", "r²SCAN relaxation of the defect in the dipole's cell, with a search for lower electronic states, in our DFT code, 25 runs (672 atoms): 39 to 141 s each on one H100.", "relaxations with a learned potential, and not DFT, 9 runs (672 atoms): 3 to 19 s each on one shared H100.", "r²SCAN relaxation of the host after the guest has left, in the dipole's cell, with a search for lower electronic states, in our DFT code, 5 runs (672 atoms): 49 to 59 s each on one H100.", "HSE06 single point of the defect in the dipole's cell, with a search for lower electronic states, in our DFT code, 3 runs (672 atoms): 86 to 88 s each on one H100.", "HSE06 single point of the host alone in the dipole's cell, with a search for lower electronic states, in our DFT code (672 atoms): 86 s on one H100.", "r²SCAN relaxation of carriers that the clean core traps, in the dipole's cell, with a search for lower electronic states, in our DFT code, 10 runs (672 atoms): 954 to 6,471 s each on 32 vCPUs (AMD EPYC, Intel Xeon).", "r²SCAN relaxation of the host after the guest has left, in the dipole's cell, with a search for lower electronic states, in our DFT code (672 atoms): 1,127 s on 32 vCPUs (AMD EPYC).", "HSE06 single point of carriers that the clean core traps, in the dipole's cell, with a search for lower electronic states, in our DFT code, which lacked memory, which ended unfinished: 1,293 s on 60 vCPUs (Intel Xeon).", "HSE06 single point of carriers that the clean core traps, in the dipole's cell, with a search for lower electronic states, in our DFT code (672 atoms): 4,823 s on 32 vCPUs (Intel Xeon).", "dielectric-dependent r²SCAN hybrid single point of the defect in the dipole's cell, with a search for lower electronic states, in our DFT code (672 atoms): 110 s on one H100.", "dielectric-dependent r²SCAN hybrid single point of the host alone in the dipole's cell, with a search for lower electronic states, in our DFT code (672 atoms): 103 s on one H200.", "r²SCAN relaxation of the host alone in the perfect supercell, with a search for lower electronic states, in our DFT code (672 atoms): 531 s on 32 vCPUs (AMD EPYC).", "r²SCAN relaxation of the defect in the perfect supercell, with a search for lower electronic states, in our DFT code, 8 runs (672 atoms): 38 to 125 s each on one H100.", "HSE06 single point of the defect in the perfect supercell, with a search for lower electronic states, in our DFT code, 2 runs (672 atoms): 82 to 84 s each on one H100.", "HSE06 single point of the host alone in the perfect supercell, with a search for lower electronic states, in our DFT code (672 atoms): 81 s on one H100.", "dielectric-dependent r²SCAN hybrid single point of the defect in the perfect supercell, with a search for lower electronic states, in our DFT code (672 atoms): 105 s on one H100.", "dielectric-dependent r²SCAN hybrid single point of the host alone in the perfect supercell, with a search for lower electronic states, in our DFT code (672 atoms): 99 s on one H200."]}